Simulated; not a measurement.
{"material": "A monolayer of CuInP₂S₆, of CuInP₂S₆'s type, at +1% biaxial strain", "series": ["A monolayer of CuInP₂S₆: the biaxial strain changes"], "method": "Plane-wave PAW DFT in VASP, with static nuclei and a dipole correction, for a free-standing layer. It's relaxed in r²SCAN+rVV10 at 600 eV and 6×6 k-points, and everything is relaxed again in each of r²SCAN, PBEsol and LDA. The strain is from each method's own relaxed lattice (positive is tensile), and is held. No larger cell was tried, so an antipolar or other form could lie lower. HSE06 gives single points on the r²SCAN+rVV10 structures, at 450 eV and 3×3 k-points. Levels are generalised Kohn–Sham ones, on the mesh and the lines of symmetry, or for HSE06 on its mesh and at the main method's edges and valleys. Spin–orbit coupling is left out unless it's named, and starts with spin were tried in r²SCAN+rVV10. The layer's type of structure is assumed, and it may never have been made in that form. The polar form is tested by shaking it and relaxing it again without symmetry, in one cell. A reversal is the same in every cell, on the polar form's lattice. Its path is a climbing-image elastic band without symmetry, by way of the lowest of several forms that lie midway between the polarities. Any other of those that lies under that band's top gets a band too, and the lowest top, to within 1%, is the barrier. It's tested for a lower way beside it, by its curvatures or, if it's a midway form, by a shake. HSE06's barrier is only the highest of its energies at the summits and wells of r²SCAN+rVV10's path, and not its own saddle's. Real layers switch by nuclei and moving walls, so the barrier gives no coercive field or Curie temperature. The FFT grids are set by hand, so that compared runs share them, and VASP warns wherever one is under its accurate size.", "definitions": "The cell is hexagonal, with 10 atoms. The polar shift is the height of the mobile ion (Cu or Ag) over the middle of the chalcogens' two planes. The potential's step is the electrostatic potential in the vacuum above less that below, and so is positive where the dipole points up. An electron's vacuum level is that much higher below than above. The polarisation is the dipole per area, which is ε₀ times the step. The barrier is the top of the path over the polar form, with that form's lattice held.", "known_errors": ["Against measurements, r²SCAN+rVV10's mean absolute error, as a share of their mean, is 0.4% for lattice constants (16 values; 8% in changes between like cases, with 15 of 16 the right way; mark met); 21% for polar displacements in the types of NbOI₂ and CuInP₂S₆ (8 values, mostly too low; 33% in changes between like cases, with 5 of 5 the right way; mark missed); 5% for the metals' pairing in NbOI₂'s type (3 values, mostly too high; 16% in changes between like cases, with 3 of 3 the right way; mark met); and it's right on whether one cell is polar, antipolar or centred for 17 of 17 compounds (mark met). The marks are our own, and were set beforehand. Nearly all those measurements are of bulk crystals, and some at room temperature. They don't include the lattices of SnS, SnSe, GeS or GeSe, on which the methods differ far more.", "Polarisations and barriers weren't checked against measurements. In an early sample of these monolayers, r²SCAN+rVV10's barriers differ from the RPA's by 4.6% (4 cases, mostly above, and 8% at worst). A barrier depends steeply on the lattice. Repeats with other shakes and four times the search found no lower form, and moved the relaxed barriers by up to 0.2 meV a cell in SnS, GeSe and In₂Se₃, and 2.5 meV (0.9%) in CuInP₂S₆.", "In an early sample, Quantum ESPRESSO differs from VASP by 0.1% (2 cases, mostly below, and 0.8% at worst) in the polarisation, and 3.0% (2 cases, and 47% at worst) in the barrier. Each such percentage is the sum of the differences' sizes over the sum of the values'. A later case can differ by more than the sample's worst.", "Band edges and gaps weren't checked against measurements. These methods' gaps, HSE06's included, are usually under a free layer's quasiparticle gap."], "verdict": {"r²SCAN+rVV10": "The polar form is a local minimum.", "r²SCAN": "The polar form is a local minimum.", "PBEsol": "The polar form is a local minimum.", "LDA": "The polar form is a local minimum.", "methods_agree_on_whether_it_has_a_stable_polar_form": "yes"}, "form_relaxed_from_a_polar_start": {"r²SCAN+rVV10": {"lattice_A": [6.147], "thickness_A": 3.34, "polar_shift_A": 1.358}, "r²SCAN": {"lattice_A": [6.175], "thickness_A": 3.35, "polar_shift_A": 1.384}, "PBEsol": {"lattice_A": [6.109], "thickness_A": 3.34, "polar_shift_A": 1.364}, "LDA": {"lattice_A": [6.045], "thickness_A": 3.31, "polar_shift_A": 1.362}, "r²SCAN+rVV10_bonds_A": ["In: 3 S at 2.59, 3 S at 2.75", "Cu: 3 S at 2.23"], "tension_along_x_and_y_N_per_m": {"r²SCAN+rVV10": [0.94, 0.94], "r²SCAN": [0.89, 0.89], "PBEsol": [0.85, 0.85], "LDA": [0.95, 0.95]}, "polarisation_pC_per_m": {"r²SCAN+rVV10": 4.33, "r²SCAN": 4.5, "PBEsol": 3.76, "LDA": 3.58, "HSE06": 4.43}, "potential's_step_V": {"r²SCAN+rVV10": 0.489, "r²SCAN": 0.508, "PBEsol": 0.425, "LDA": 0.404, "HSE06": 0.5}, "gap_eV": {"r²SCAN+rVV10": 1.992, "r²SCAN": 1.958, "PBEsol": 1.652, "PBEsol with spin–orbit coupling": 1.631, "LDA": 1.693, "HSE06": 2.726}, "valence_and_conduction_edges_against_the_vacuum_above_eV": {"r²SCAN+rVV10": [-6.058, -4.066], "r²SCAN": [-6.064, -4.106], "PBEsol": [-5.882, -4.23], "PBEsol with spin–orbit coupling": [-5.86, -4.229], "LDA": [-6.054, -4.361], "HSE06": [-6.566, -3.84]}, "their_places": {"r²SCAN+rVV10": ["Γ", "Γ"], "PBEsol with spin–orbit coupling": ["Γ", "Γ"], "HSE06": ["K", "Γ"]}}, "other_forms'_energies_on_that_lattice_meV_per_cell": {"with no polar shift": {"r²SCAN+rVV10": 286.83, "r²SCAN": 339.07, "PBEsol": 256.69, "LDA": 240.51, "HSE06": 266.51}, "with the mobile ion in the middle plane, moved towards the other metal": {"r²SCAN+rVV10": 241.65, "r²SCAN": 275.27, "PBEsol": 205.76, "LDA": 212.16}, "with the mobile ion in the middle plane, moved towards the phosphorus": {"r²SCAN+rVV10": 274.63, "r²SCAN": 317.0, "PBEsol": 249.33, "LDA": "relaxes to no shift"}}, "reversal_with_the_lattice_held": {"barrier_meV_per_cell": {"r²SCAN+rVV10": 263.99, "r²SCAN": 301.41, "PBEsol": 232.54, "LDA": 236.43, "HSE06": 259.3}, "methods_agree_that_the_top_is_above_the_polar_form": "yes", "route": {"r²SCAN+rVV10": "By the form with the mobile ion in the middle plane, moved towards the other metal, with a top on each side of that.", "r²SCAN": "By the form with the mobile ion in the middle plane, moved towards the other metal, with a top on each side of that.", "PBEsol": "By the form with the mobile ion in the middle plane, moved towards the other metal, with a top on each side of that.", "LDA": "By the form with the mobile ion in the middle plane, moved towards the other metal, with a top on each side of that."}, "r²SCAN+rVV10_path": {"note": "The second half is the first one's image.", "distance_over_all_atoms_A": [0.0, 0.28, 0.65, 1.02, 1.45, 1.69, 1.95], "energy_meV_per_cell": [0.0, 32.3, 124.7, 207.1, 264.0, 259.2, 241.6], "polar_shift_A": [1.36, 1.13, 0.83, 0.51, 0.23, 0.14, 0.0], "potential's_step_V": [0.49, 0.43, 0.34, 0.21, 0.08, 0.02, 0.0], "bonds_at_the_top_A": ["In: 1 S at 2.59, 1 S at 2.61, 1 S at 2.65, 1 S at 2.70, 1 S at 2.77, 1 S at 2.79", "Cu: 1 S at 2.32, 1 S at 2.42, 1 S at 2.46, 1 S at 2.68, 1 S at 2.88, 1 S at 3.27"], "largest_force_left_at_the_top_eV_per_A": 0.009}}, "r²SCAN+rVV10_structure_relaxed_from_a_polar_start": {"cell_A": [[5.3239, -3.0737, 0.0], [5.3239, 3.0737, 0.0], [0.0, 0.0, 18.0]], "fractional_positions": {"Cu": "0.3333 0.3333 0.5754", "In": "0.6667 0.6667 0.4868", "P": "0.0000 0.0000 0.5596; 0.0000 0.0000 0.4359", "S": "0.9758 0.3317 0.5928; 0.6766 0.3110 0.4070; 0.6925 0.9758 0.5928; 0.0124 0.6766 0.4070; 0.3317 0.6925 0.5928; 0.3110 0.0124 0.4070"}}, "run_times": ["r²SCAN+rVV10 relaxation in VASP, 3 runs (10 atoms): 843 to 1,135 s each on 32 vCPUs (AMD EPYC, Intel Xeon).", "r²SCAN+rVV10 relaxation in VASP, 6 runs (10 atoms): 380 to 1,965 s each on 16 vCPUs (AMD EPYC, Intel Xeon).", "r²SCAN+rVV10 single point and bands in VASP (10 atoms): 295 s on 32 vCPUs (Intel Xeon).", "r²SCAN+rVV10 elastic band in VASP, 5 runs (10 atoms): 1,842 to 4,576 s each on 32 vCPUs (AMD EPYC, Intel Xeon).", "r²SCAN relaxation in VASP, 5 runs (10 atoms): 395 to 1,808 s each on 16 vCPUs (AMD EPYC, Intel Xeon).", "r²SCAN single point and bands in VASP (10 atoms): 157 s on 32 vCPUs (AMD EPYC).", "r²SCAN relaxation in VASP, 2 runs (10 atoms): 613 to 880 s each on 32 vCPUs (AMD EPYC, Intel Xeon).", "r²SCAN elastic band in VASP, 4 runs (10 atoms): 1,571 to 2,023 s each on 32 vCPUs (AMD EPYC, Intel Xeon).", "PBEsol relaxation in VASP, 5 runs (10 atoms): 355 to 1,482 s each on 8 vCPUs (AMD EPYC, Intel Xeon).", "PBEsol single point and bands in VASP (10 atoms): 248 s on 16 vCPUs (AMD EPYC).", "PBEsol single point and bands with spin–orbit coupling in VASP (10 atoms): 620 s on 32 vCPUs (AMD EPYC).", "PBEsol relaxation in VASP, 2 runs (10 atoms): 604 to 653 s each on 16 vCPUs (AMD EPYC).", "PBEsol elastic band in VASP, 2 runs (10 atoms): 2,050 to 2,709 s each on 32 vCPUs (AMD EPYC, Intel Xeon).", "LDA relaxation in VASP, 6 runs (10 atoms): 266 to 1,891 s each on 8 vCPUs (AMD EPYC, Intel Xeon).", "LDA single point and bands in VASP (10 atoms): 150 s on 16 vCPUs (AMD EPYC).", "LDA relaxation in VASP, 2 runs (10 atoms): 673 to 684 s each on 16 vCPUs (AMD EPYC).", "LDA elastic band in VASP, 2 runs (10 atoms): 1,808 to 1,838 s each on 32 vCPUs (AMD EPYC).", "HSE06 single point in VASP, 4 runs (10 atoms): 302 to 687 s each on 32 vCPUs (AMD EPYC).", "r²SCAN+rVV10 single points with spin in VASP (10 atoms): 394 s on 32 vCPUs (AMD EPYC).", "r²SCAN+rVV10 single points with spin in VASP (10 atoms): 334 s on 16 vCPUs (AMD EPYC)."]}